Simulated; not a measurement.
{"formula": "TiFeSb", "space_group": "F-43m", "property": "optical response and colour of a metal", "method": {"name": "r²SCAN", "program": "dft", "known_error": "In our tests on 21 metals, its reflectance near 633 nm missed the measured one by 4 percentage points in the median, but by 19 to 28 in copper, TiN and AuAl₂, and in an earlier test by 38 in VN."}, "notes": ["The spectrum is that of independent particles, without local fields or spin–orbit coupling. The free electrons' damping isn't calculated, but taken as 0.1 eV. The transitions between bands are smeared by 0.1 eV, and their lifetimes, which would smooth peaks and dips, are left out.", "A reflectance is a flat surface's at normal incidence, and the colour is that of its mirror reflection in daylight. They and ε are means over polarisations. The film is free-standing and has that mean ε, and the sunlight is AM1.5G. The sphere is far smaller than the wavelength, and a value for a range is a mean over photon energy.", "These are the figures of the magnetic order that is given, and can change much with that order. The plasma energy and colour can be far off if the moments are false.", "The lowest plasmon is taken as the first energy at which ε₁ rises through zero with an ε₂ under 2, or under 5 if that zero is sharp. The strongest peak of energy loss can lie far higher.", "The remaining notes are on the crystal's structure and ground state.", "r²SCAN puts the magnetic metals Cr, Fe and Co too low in energy beside many of their compounds, so one that has been made can seem unstable, most of all where that element is among its competing phases.", "r²SCAN can give a metal moments that are too large, or that the real one lacks, and can choose the wrong order."], "structure": {"cell": {"a": 5.997}, "sites": [["Ti", "4a", 0, 0, 0], ["Fe", "4c", 0.25, 0.25, 0.25], ["Sb", "4b", 0.5, 0.5, 0.5]], "relaxed_in": "r²SCAN", "starting_structure": "a calculated one from the Materials Project"}, "values": {"unscreened_plasma_energy_of_free_electrons_eV": 3.17, "lowest_plasmon_eV": 0.86, "interband_onset_eV": null, "width_of_clear_window_above_plasmon_eV": 0.0, "reflectance_percent": {"450 nm": 46, "550 nm": 41, "633 nm": 40, "650 nm": 40}, "permittivity_at_633_nm": {"ε1": 12, "ε2": 11}, "interband_ε2": {"0.5 eV": 18, "0.75 eV": 4.8, "1 eV": 3.6, "1.25 eV": 6.9, "1.5 eV": 11, "2 eV": 11, "3 eV": 18, "5 eV": 8.0}, "colour_CIELAB": {"L*": 70, "a*": 1, "b*": -6, "C*": 6}, "sunlight_absorbed_by_an_opaque_piece_percent": 57, "daylight_through_a_10_nm_film_percent": 32, "absorption_of_a_small_sphere_in_water_um2_per_um3": {"400 to 700 nm": 8.1, "700 to 1350 nm": 4.0}, "mean_interband_ε2_from_800_to_2500_nm": 7.4}, "ground_state": {"method": "r²SCAN", "program": "dft", "energy_above_hull_meV_per_atom": 22, "magnetic_order": "ferrimagnetic"}, "notes_on_the_results": {"notes": ["With the transitions between bands, the lowest plasmon lies at 0.86 eV, where the mean ε₁ rises through zero and ε₂, with the free electrons' part, is 4.9. With such a loss a zero counts only if its width is under a fifth of its energy, and this one's is 0.17 eV, which depends on the assumed damping.", "Up to 8 eV, the mean ε₂ of the transitions between bands has local peaks of 20 at 3.4 eV, 11 at 5.3 eV and 8.0 at 7.6 eV. It is already over 1 at 0.3 eV, the lowest energy that is looked at, so no onset is given. It is over 1 at the plasmon, so no clear window, in which it would stay under 1, opens there.", "Between 0.5 and 5 eV, a small sphere of it in water absorbs with its most prominent peak at 4.82 eV, where its cross-section for each volume is 71 μm² per μm³ and ε is −2.1 + 7.0i. The sphere's plasmon needs ε₁ near −3.5 and a small ε₂."]}, "run_times": {"this_property": ["r²SCAN single point with independent-particle optics (3 atoms, 16×16×16 k-mesh, 27 empty bands, spin-polarised): 2.1 min on 4 vCPUs (AMD EPYC)."]}}